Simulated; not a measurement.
{"formula": "Sr2GaSbO6", "space_group": "I4/m", "property": "point defect", "of": {"defect": "F on O's site", "site": ["O", "4e", 0, 0, 0.2513]}, "method": {"name": "HSE06 supercell at one k-point, with the atoms held where r²SCAN left them after a search in PBEsol, and corrected for its size", "program": "VASP 6.6.1, with our DFT code for the band gap and the permittivities, and pydefect 0.10.1 for the correction", "known_error": "Twenty donors' levels were 0.13 eV from measured ones on average, but the eight deeper than 0.1 eV were 0.3 off and the worst 1.2."}, "notes": ["Charges from +1 to −1 were calculated, in a supercell of 60 atoms whose images lie 9.6 Å apart. There, at one mean-value k-point, away from Γ, VASP relaxed twelve defect structures with PBEsol, and then, with r²SCAN, the best at each charge that the defect held. A relaxation stops, often at its first step in the second functional, once it is predicted to gain under 4 meV more in the first or 8 meV in the second, and that gain is counted. One that runs out of steps may have up to 50 meV left. The size correction (after Kumagai and Oba) uses a static permittivity of 17.3 to 17.6 by axis. Of two sites it is on the one that is lowest at a charge of +1, by 0.04 eV in PBEsol. Its other charges were started only there, and on another site its levels may differ.", "Only the nearest neighbours are listed, so longer bonds may be left out.", "The remaining notes are on the crystal's structure and ground state.", "The gap in r²SCAN is typically 20 to 30% too narrow, by our tests."], "caution": "Some of these results are doubtful; see the notes after them.", "values": {"host_band_gap_eV": 3.23, "stable_charges": [1, 0], "transition_levels": [{"charges": "+1/0", "above_valence_band_eV": 3.22, "below_conduction_band_eV": 0.01, "kind": "shallow donor"}]}, "structure": {"cell": {"a": 5.535, "c": 7.961}, "sites": [["Sr", "4d", 0, 0.5, 0.25], ["Ga", "2a", 0, 0, 0], ["Sb", "2b", 0, 0, 0.5], ["O", "4e", 0, 0, 0.2513], ["O", "8h", 0.2151, 0.2847, 0]], "relaxed_in": "r²SCAN", "starting_structure": "a calculated one from the Materials Project"}, "ground_state": {"method": "r²SCAN", "program": "our DFT code", "energy_above_hull_meV_per_atom": 0, "magnetic_order": "none"}, "notes_on_the_results": {"notes": ["VASP then ran HSE06 on two of the defect's structures and on the perfect cell, with the atoms held. Those are the states that were stable in r²SCAN or might become so, and the hybrid hasn't tested any other charge. The valence-band top is the perfect cell's highest level, moved by r²SCAN's step from its k-point to the true top, and the gap of 3.2 eV is HSE06's by our DFT code. These values leave out spin–orbit coupling, which hardly changes the ground state's gap.", "As the Fermi level rises through the gap, the defect's charge goes from +1 to 0. (+1/0) is shallow: no deeper state of its electron was found, and a hydrogen-like model with a calculated band mass of 0.3 free-electron masses binds it by roughly 0.013 eV. No negative state was found to be stable in the gap.", "Counting from the valence-band top, the study from r²SCAN's energies, in the same gap, has (+1/0) shallow, about 0.013 eV from the conduction-band bottom by a hydrogen-like model.", "At a charge of +1, it has 1 Sb at 2.11 Å, 1 Ga at 2.12 Å and 4 Sr at 2.83 Å, where O had 1 Sb at 1.98 Å, 1 Ga at 2.00 Å and 4 Sr at 2.77 Å.", "In HSE06 some of the charge is in a band at a charge of 0, so that state is left out.", "At a charge of −1 the extra electrons spread widely from each of the search's usual starting structures that settled in PBEsol, whose conduction band lies too low. So four distorted starting structures were relaxed again at a k-point where that band lies 0.90 eV higher. The lowest structure that kept those electrons localised was relaxed in r²SCAN at the usual k-point, and kept them there too.", "These further numbers aren't settled. A state at a charge of 0 isn't counted, since some of the charge is in a band. If it is counted, then by HSE06's own states, at +1 and 0, (+1/0) lies 0.75 eV inside the conduction band. The energy of so spread an electron depends on the cell. At its one k-point, the perfect crystal's lowest empty level lies 1.11 eV above the conduction-band bottom, and the electron gains up to 0.18 eV by exchange with itself.", "A shallow level's depth isn't the hybrid's own, since the model takes its mass and permittivity from the study in r²SCAN. HSE06 often makes so wide a gap too narrow, by a few tenths of an eV or, in the widest, by over 2 eV, so levels may lie further from one edge or both than is given, and one just inside the true gap may be missed."]}, "run_times": {"this_property": ["Our DFT code, HSE06 single point with band energies (10 atoms, 4×4×4 k-mesh, bands at 2 k-points): 12 s on 16 vCPUs (AMD EPYC).", "Our DFT code, r²SCAN single point with band energies (10 atoms, 6×6×6 k-mesh, bands at 4 k-points): 12 s on 4 vCPUs (Intel Xeon Platinum 8259CL).", "Our DFT code, r²SCAN DFPT Γ-point phonons, permittivity and Born charges with their ground state (10 atoms, 5×5×5 k-mesh, further k-points of its own for the field's response): 45 s on 4 vCPUs (AMD EPYC 9R45).", "pydefect, finite-size charge corrections, 13 runs: 2 to 4 s each on 4 vCPUs (AMD EPYC), summing to 36 s.", "Its runs, timed or not, include those on the perfect crystal, and the semilocal search for the defect's structures."]}}